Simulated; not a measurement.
{"formula": "Ag8ZnGa6", "space_group": "R-3", "property": "relaxed structure and formation energy", "method": {"name": "r²SCAN", "program": "dft", "known_error": "On alloys and other crystals with few anions or none in our tests, it missed measured formation enthalpies by 0.05 eV per atom and volumes by 1.5% on average. Its competing phases and elements may have used any of our builds. Put on one zero, their energies agreed within 0.13 meV per atom in nine of ten, but about one magnetic run in fifty ended in another state."}, "notes": ["A learned potential took the relaxation's first steps, and DFT finished it. No distortion of lower symmetry was looked for, except any that an order of spins or orbitals brings, so the crystal may be unstable against one.", "The hull is built from a list of measured and predicted phases of these elements, in the same method. Most of those were relaxed by a learned potential and then loosely by DFT, which in a few left the potential's cell as it was.", "In our tests the cohesive energies of 22 transition metals missed by 0.4 eV per atom on average, and a compound carries its elements' errors in proportion.", "The states at the Fermi level are averaged over about 0.1 eV.", "A label such as Ag1 counts that element's sites, in the structure's order.", "The formation energy is relative to fcc Ag, hcp Zn and α-Ga.", "Our list of phases has no other structure of this formula, so none was compared."], "values": {"formation_energy_eV_per_atom": 0.05, "energy_above_hull_meV_per_atom": 70, "cohesive_energy_eV_per_atom": 2.71, "band_gap_eV": 0.0, "states_at_fermi_level_per_eV_per_atom": 0.26, "unenhanced_sommerfeld_coefficient_mJ_per_K2_per_mol_of_atoms": 0.62, "density_g_per_cm3": 8.36, "volume_Å3_per_atom": 17.84, "magnetic_order": "none", "dimensions_of_bonding": 3, "is_polar": false, "nearest_neighbours_Å": {"Ga–Ga": 2.59, "Ag–Ga": 2.61, "Ag–Zn": 2.77}, "neighbours": {"Ag1": "6 Ga (3 at 2.70 and 3 at 2.87 Å) and 6 Ag (3 at 2.91 and 3 at 3.10 Å)", "Ag2": "3 Ga (1 at 2.61, 1 at 2.68 and 1 at 2.89 Å), 1 Zn at 2.77 Å and 7 Ag at 2.84 to 3.13 Å", "Zn": "6 Ag at 2.77 Å", "Ga": "3 Ga (1 at 2.59 and 2 at 2.71 Å) and 5 Ag at 2.61 to 2.89 Å"}, "shortest_distances_of_other_pairs_Å": {"Zn–Ga": 3.4}, "lowest_mixture_of_other_formulas": [{"formula": "Ag4ZnGa", "space_group": "Pnma", "share_of_atoms": 0.4, "formation_energy_eV_per_atom": -0.036, "structure_is_from": "Alexandria"}, {"formula": "Ag3Ga", "space_group": "R3", "share_of_atoms": 0.356, "formation_energy_eV_per_atom": -0.014, "structure_is_by_analogy": true}, {"formula": "Ga", "share_of_atoms": 0.244}], "energy_above_that_mixture_meV_per_atom": 70}, "structure": {"cell": {"a": 7.213, "c": 17.819}, "sites": [["Ag", "6c", 0, 0, 0.2587], ["Ag", "18f", 0.0248, 0.241, 0.1247], ["Zn", "3a", 0, 0, 0], ["Ga", "18f", 0.0609, 0.8199, 0.3939]], "relaxed_in": "r²SCAN", "before_relaxation": {"source": "a calculated one from the Alexandria database", "space_group": "R-3", "cell": {"a": 7.303, "c": 17.926}, "sites": [["Ag", "6c", 0, 0, 0.2588], ["Ag", "18f", 0.0196, 0.241, 0.1237], ["Zn", "3a", 0, 0, 0], ["Ga", "18f", 0.0541, 0.8107, 0.3936]]}}, "notes_on_the_results": {"notes": ["No lower state came from starting with parallel spins."]}, "run_times": {"relaxation_and_ground_state": ["The learned potential PET-MAD, first guess at the structure, which DFT may not use (15 atoms): 14 s on 4 vCPUs (AMD EPYC).", "r²SCAN single point, 2 runs (15 atoms): 20 s (5×5×5 k-mesh, light settings) and 26 s (50 k-points, spin-polarised) on 4 vCPUs (Intel Xeon).", "r²SCAN single point, 3 runs (15 atoms): from 12 s (5×5×5 k-mesh, spin-polarised, light settings) to 13 s (7×7×7 k-mesh) on 16 vCPUs (Intel Xeon), summing to 37 s.", "r²SCAN relaxation, 2 runs (15 atoms): 9 s (5×5×5 k-mesh, 7 steps) and 25 s (7×7×7 k-mesh, 5 steps) on 16 vCPUs.", "r²SCAN single point with band energies (15 atoms, 6×6×6 k-mesh, bands at 145 k-points): 20 s on 16 vCPUs (Intel Xeon).", "Together these used 28 vCPU-minutes."]}}